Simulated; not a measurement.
{"formula": "Ta4AlC3", "space_group": "P6_3/mmc", "property": "the optical frequencies, with the atoms that move in each", "method": {"name": "lattice dynamics at Γ, starting from the crystal as relaxed in rVV10", "program": "VASP 6.6.1", "run_in": "rVV10", "as_run": ["VASP calculated the vibrations at Γ from displacements in rVV10, for the relaxed crystal."], "in_general": "The harmonic frequencies at the zone centre of the primitive cell are calculated in the ground state's own method and magnetic order, for a metal or an insulator. They leave out the longitudinal shift, anharmonicity and the rest of the zone, so they can't show that a crystal is stable. Against 15 or more crystals' measurements, r²SCAN's and HSE06's highest frequency was typically 2 or 3% off, more if soft. Our DFT code gives the force constants, or VASP the forces on displaced atoms, from which our own scripts take them. The scripts impose the crystal's symmetry and the acoustic sum rule, and find the modes.", "caveats": ["Two forms have this group. This is α, of the Ti₄AlN₃ type, and β is calculated apart."]}, "notes": ["VASP calculated the vibrations at Γ from displacements in rVV10, for the relaxed crystal."], "values": {"lowest_optical_vibration_at_Γ_in_cm⁻¹": 40, "highest_vibration_at_Γ_without_the_longitudinal_shift_in_cm⁻¹": 651}, "structure": {"cell": {"a": 3.156, "c": 24.352}, "sites": [["Ta", "4e", 0, 0, 0.1579], ["Ta", "4f", "1/3", "2/3", 0.0554], ["Al", "2c", "1/3", "2/3", 0.25], ["C", "2a", 0, 0, 0], ["C", "4f", "1/3", "2/3", 0.6082]], "relaxed_in": "rVV10", "starting_structure": "a measured one from the Crystallography Open Database"}, "notes_on_the_results": {"notes": ["Optical vibrations at Γ in cm⁻¹, each with the element that has the largest share of its kinetic energy: 40 (×2, 95% Ta), 58 (95% Ta), 62 (×2, 92% Ta), 78 (×2, 97% Ta), 96 (91% Ta), 112 (×2, 94% Ta), 116 (×2, 97% Ta), 120 (×2, 100% Ta), 121 (×2, 100% Ta), 126 (98% Ta), 169 (95% Ta), 176 (×2, 91% Al), 176 (×2, 91% Al), 182 (100% Ta), 197 (98% Ta), 204 (100% Ta), 336 (92% Al), 336 (92% Al), 530 (×2, 97% C), 530 (×2, 97% C), 576 (95% C), 577 (95% C), 617 (98% C), 618 (98% C), 622 (×2, 98% C), 623 (×2, 97% C), 625 (×2, 98% C), 625 (×2, 97% C), 649 (100% C), 651 (100% C).", "Each element's frequency in cm⁻¹, if one of its atoms moved in every primitive cell, all in step, with the other atoms held, as a root mean square over sites and directions: Ta 142, Al 234 and C 594. That leaves out the forces between an atom and its own copies, the nearest 3.2 Å away, so an atom that moved alone could be far faster. The root mean square of all the frequencies at Γ, with the three acoustic ones as zero, is 386 cm⁻¹."]}, "run_times": {"this_calculation": ["VASP, rVV10 forces in one displaced cell for Γ phonons, 12 runs (16 atoms, 512 k-points): 7.2 to 21 min each on 16 vCPUs, summing to 3.1 h."]}}